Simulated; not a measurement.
{"formula": "Ru4Rh2Pt3", "space_group": "C2/m", "property": "relaxed structure and formation energy", "method": {"name": "r²SCAN", "program": "dft", "known_error": "On alloys and other crystals with few anions or none in our tests, it missed measured formation enthalpies by 0.05 eV per atom and volumes by 1.5% on average. Its competing phases and elements may have used any of our builds. Put on one zero, their energies agreed within 0.13 meV per atom in nine of ten, but about one magnetic run in fifty ended in another state."}, "notes": ["A learned potential took the relaxation's first steps, and DFT finished it. No distortion of lower symmetry was looked for, except any that an order of spins or orbitals brings, so the crystal may be unstable against one.", "The values with spin–orbit coupling rest on a further run, with no atom moved. All the others leave it out.", "The hull is built from a list of measured and predicted phases of these elements, in the same method. Most of those were relaxed by a learned potential and then loosely by DFT, which in a few left the potential's cell as it was.", "In our tests the cohesive energies of 22 transition metals missed by 0.4 eV per atom on average, and a compound carries its elements' errors in proportion.", "The states at the Fermi level are averaged over about 0.1 eV.", "A label such as Ru1 counts that element's sites, in the structure's order.", "The formation energy is relative to hcp Ru, fcc Rh and fcc Pt.", "Our list of phases has no other structure of this formula, so none was compared."], "structure": {"cell": {"a": 11.575, "b": 3.816, "c": 6.074, "beta": 108.5}, "sites": [["Ru", "4i", 0.1177, 0, 0.6752], ["Ru", "4i", 0.3252, 0, 0.0022], ["Rh", "4i", 0.2253, 0, 0.3317], ["Pt", "2a", 0, 0, 0], ["Pt", "4i", 0.4454, 0, 0.6667]], "relaxed_in": "r²SCAN", "before_relaxation": {"source": "a calculated one from the Alexandria database", "space_group": "C2/m", "cell": {"a": 11.681, "b": 3.854, "c": 6.13, "beta": 108.53}, "sites": [["Ru", "4i", 0.1169, 0, 0.6738], ["Ru", "4i", 0.3256, 0, 0.0019], ["Rh", "4i", 0.225, 0, 0.3315], ["Pt", "2a", 0, 0, 0], ["Pt", "4i", 0.4457, 0, 0.6673]]}}, "values": {"formation_energy_eV_per_atom": -0.01, "energy_above_hull_meV_per_atom": 24, "cohesive_energy_eV_per_atom": 5.91, "band_gap_eV": 0.0, "states_at_fermi_level_per_eV_per_atom": 0.97, "unenhanced_sommerfeld_coefficient_mJ_per_K2_per_mol_of_atoms": 2.29, "density_g_per_cm3": 15.6, "volume_Å3_per_atom": 14.14, "magnetic_order": "none", "formation_energy_with_spin_orbit_eV_per_atom": -0.01, "band_gap_with_spin_orbit_eV": 0.0, "states_at_fermi_level_with_spin_orbit_per_eV_per_atom": 0.95, "dimensions_of_bonding": 3, "is_polar": false, "nearest_neighbours_Å": {"Ru–Ru": 2.58, "Ru–Rh": 2.61, "Pt–Pt": 2.71}, "neighbours": {"Ru1": "4 Ru (1 at 2.59, 2 at 2.66 and 1 at 2.88 Å), 3 Rh (2 at 2.64 and 1 at 2.75 Å) and 5 Pt (1 at 2.73, 2 at 2.74 and 2 at 2.75 Å) [cuboctahedron]", "Ru2": "5 Ru (2 at 2.58, 1 at 2.59 and 2 at 2.66 Å), 3 Rh (1 at 2.61 and 2 at 2.71 Å) and 4 Pt (3 at 2.78 and 1 at 2.81 Å) [cuboctahedron]", "Rh": "6 Ru at 2.61 to 2.75 Å, 4 Pt (1 at 2.71, 1 at 2.74 and 2 at 2.75 Å) and 2 Rh at 2.72 Å [cuboctahedron]", "Pt1": "4 Pt at 2.71 Å, 6 Ru (2 at 2.73 and 4 at 2.78 Å) and 2 Rh at 2.74 Å [cuboctahedron]", "Pt2": "3 Pt at 2.71 Å, 3 Rh (1 at 2.71 and 2 at 2.75 Å) and 6 Ru at 2.74 to 2.81 Å [cuboctahedron]"}, "lowest_mixture_of_other_formulas": [{"formula": "Ru3Rh5Pt4", "space_group": "Pmm2", "share_of_atoms": 0.533, "formation_energy_eV_per_atom": -0.043, "structure_is_from": "our own calculations"}, {"formula": "RuPt", "space_group": "P4/nmm", "share_of_atoms": 0.311, "formation_energy_eV_per_atom": -0.037, "structure_is_from": "Alexandria"}, {"formula": "Ru", "share_of_atoms": 0.156}], "energy_above_that_mixture_meV_per_atom": 24}, "notes_on_the_results": {"notes": ["No lower state came from starting with parallel or opposed spins."]}, "run_times": {"relaxation_and_ground_state": ["The learned potential PET-MAD, first guess at the structure, which DFT may not use (9 atoms): 13 s on 4 vCPUs (AMD EPYC).", "r²SCAN single point, 5 runs (9 atoms): from 12 s to 14 s (both of those: 288 k-points, light settings) on 4 vCPUs (AMD EPYC), summing to 66 s.", "r²SCAN single point, 17 runs: from 5 s (9 atoms, 270 k-points, spin-polarised, light settings) to 33 s (18 atoms, 144 k-points, spin-polarised, light settings) on 16 vCPUs (AMD EPYC), summing to 3.7 min.", "r²SCAN relaxation (9 atoms, 360 k-points, 5 steps): 13 s on 16 vCPUs (AMD EPYC).", "r²SCAN single point with band energies (9 atoms, 360 k-points, bands at 465 k-points): 21 s on 16 vCPUs (AMD EPYC).", "r²SCAN single point with density of states (9 atoms, 240 k-points, 1,920-point k-mesh for the density of states): 12 s on 16 vCPUs (AMD EPYC).", "r²SCAN+SOC single point with density of states (9 atoms, 240 k-points, 1,920-point k-mesh for the density of states): 52 s on 16 vCPUs (AMD EPYC).", "Together these used 90 vCPU-minutes."]}}